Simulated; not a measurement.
{"formula": "Cs2TiIBr5", "space_group": "I4mm", "property": "spin–orbit splittings at the band edges", "method": {"name": "r²SCAN with spin–orbit coupling", "program": "dft", "known_error": "In our tests on 11 semiconductors with no atom heavier than tellurium, r²SCAN's split-off energies were typically 5% under the measured ones (in Carrier and Wei, arXiv:cond-mat/0403409), while its gaps are usually too narrow, and its spin splittings have had only one test against measurement (Sakano et al., arXiv:1205.3005)."}, "notes": ["The bands, and so the gap, were made self-consistent with spin–orbit coupling, with no atom moved.", "Coordinates of k are in the reciprocal axes of the conventional cell.", "The remaining notes are on the crystal's structure and ground state.", "The gap of a halide in r²SCAN+rVV10 is typically 25 to 35% too narrow, by our tests.", "With spin–orbit coupling a gap in r²SCAN+rVV10 is usually too narrow, so it needn't be nearer the real one than the gap without."], "structure": {"cell": {"a": 7.665, "c": 10.677}, "sites": [["Cs", "4b", 0, 0.5, 0], ["Ti", "2a", 0, 0, 0.2457], ["I", "2a", 0, 0, 0.5065], ["Br", "2a", 0, 0, 0.0107], ["Br", "8c", 0.232, 0.232, 0.2509]], "relaxed_in": "r²SCAN+rVV10", "starting_structure": "a calculated one from the Alexandria database"}, "values": {"r²SCAN_gap_without_the_coupling_eV": 1.33, "r²SCAN_gap_with_the_coupling_eV": 1.1, "valence_top_at": "Γ", "conduction_bottom_at": "zone-boundary point k = (0.5, 0.5, 0)", "valence_spin_splitting_meV": 0, "valence_spin_splitting_coefficient_α_eV_Å": "under 0.05", "conduction_spin_splitting_meV": 0, "conduction_spin_splitting_coefficient_α_eV_Å": "under 0.05"}, "ground_state": {"method": "r²SCAN+rVV10", "program": "dft", "energy_above_hull_meV_per_atom": 6, "magnetic_order": "none"}, "notes_on_the_results": {"notes": ["Without the coupling, neither edge is a threefold level that lies clear of the other bands, so no split-off energy is given.", "Spins at the valence edge: the band's two branches lie within 1 meV of each other. Near Γ they have no splitting that is linear in k, or one with a coefficient under 0.05 eV Å. The fit gives about 0.024, which is too small to be resolved here.", "Spins at the conduction edge: the band's two branches lie within 1 meV of each other. Near the zone-boundary point k = (0.5, 0.5, 0) they have no splitting that is linear in k, or one with a coefficient under 0.05 eV Å."]}, "run_times": {"this_property": ["r²SCAN single point, 2 runs (9 atoms): 13 s (3×3×3 k-mesh) and 21 s (5×5×5 k-mesh) on 4 vCPUs (Intel Xeon).", "r²SCAN single point with band energies, 2 runs (9 atoms, 3×3×3 k-mesh): 18 s (bands at 15 k-points) and 26 s (bands at 38 k-points) on 4 vCPUs (Intel Xeon).", "r²SCAN+SOC single point with band energies (9 atoms, 3×3×3 k-mesh, with a search for the band edges over many further k-points): 34 s on 16 vCPUs (Intel Xeon).", "Together these used 14 vCPU-minutes."]}}